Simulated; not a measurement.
{"formula": "Ni3Si", "space_group": "Pm-3m", "property": "surface energy and work function", "of": {"face": "(1 1 0)", "termination": "half a plane of NiSi, with 2 Ni at 1.23 Å beneath it as cut"}, "method": {"name": "r²SCAN on a slab", "program": "dft", "known_error": "In our r²SCAN tests, work functions were 0.2 eV too low on average and up to 0.7 (37 faces of 16 crystals), and five elements' mean surface energies within 21% of measurement; compounds' are untested."}, "notes": ["The slab has no spin, so any moment that Ni would take up at the face is left out.", "The surface stress is rough: in our test on one face of a metal, it went from 0.8 to 1.9 N/m with the mesh and the thickness.", "The cut leaves half of one plane on each side, and a face that ends in a whole plane can have very different values.", "The cut breaks 35.3 Ni–Ni (2.45 Å) and 35.3 Ni–Si (2.45 Å) bonds per nm², for the two new faces together.", "The slab is bare and stoichiometric. A learned potential (PET-OMat) chose its cut and starting positions, from which r²SCAN relaxed it. A reconstruction may have been missed, and no other thickness was tried."], "caution": "The crystal's structure or ground state is in some doubt; see the notes after the results.", "values": {"surface_energy_J_per_m2": 2.55, "work_function_eV": 4.78, "tensile_surface_stress_averaged_over_directions_N_per_m": 2.5, "outer_atoms_move_out_from_slab_middle_A": {"Ni": -0.07, "Si": -0.2}}, "structure": {"cell": {"a": 3.464}, "sites": [["Ni", "3c", 0, 0.5, 0.5], ["Si", "1a", 0, 0, 0]], "relaxed_in": "r²SCAN", "starting_structure": "a calculated one from the Materials Project", "slab": {"atoms": 48, "thickness_A": 14.7, "surface_cell": {"a": 4.9, "b": 6.93, "gamma": 90.0}}}, "ground_state": {"method": "r²SCAN", "program": "dft", "energy_above_hull_meV_per_atom": 0, "magnetic_order": "none"}, "notes_on_the_results": {"notes": ["Another cut of this face gives 2.59 J/m², as the mean of its two sides.", "Another cut of this face gives 2.56 J/m².", "The remaining notes are on the crystal's structure and ground state.", "Learned potentials relaxed some other structures of this formula and put them higher, and DFT didn't calculate them, so one may still be lower."]}, "run_times": {"this_property": ["The learned potential PET-OMat, screening and relaxations of candidate slabs, 3 runs (at most 112 atoms): from 29 s (1 face) to 73 s (8 faces) on 16 vCPUs, summing to 2.3 min.", "r²SCAN relaxation in a fixed cell, 5 runs (cell with vacuum): from 45 s (28 atoms, 64 k-points, 4 steps) to 7.8 min (48 atoms, 48 k-points, 5 steps) on 16 vCPUs (AMD EPYC), summing to 17 min.", "r²SCAN single point, 5 runs (cell with vacuum): from 20 s (28 atoms, 144 k-points) to 4.2 min (48 atoms, 96 k-points) on 16 vCPUs, summing to 8.4 min.", "r²SCAN single point, 4 runs: from 22 s (4 atoms, 4,864 k-points) to 2.6 min (8 atoms, 2,592 k-points) on 4 vCPUs (AMD EPYC), summing to 4.4 min.", "Together these used 7.5 vCPU-hours.", "These runs were for 5 cuts of its faces together."]}}